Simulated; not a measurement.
{"formula": "Rb3PaPu3Se8", "space_group": "R-3m", "property": "effective masses", "method": {"name": "r²SCAN+rVV10 without spin–orbit coupling or phonons, as the bare bands' conductivity masses, averaged over each edge's carriers at 300 K", "program": "The DFT code and BoltzTraP2 26.3.1"}, "notes": ["A carrier's mass is the harmonic mean over directions.", "The distance to the next band is the least at one k-point, among the states within 0.1 eV of the edge.", "A density-of-states mass is that of one band with both spins which would hold as many carriers.", "The moments are held in their order, which a real crystal may have lost at 300 K. Another order, even of nearly the same energy, can halve or double a heavy mass.", "Values are capped at 50 mₑ. A heavier mass is only rough, and the interpolation's noise can make it far too light.", "In reality an actinide's 5f bands are much changed by spin–orbit coupling and by correlation, which are left out, so the figures for any edge that is made of them are only a rough guide.", "Coordinates of k are in the reciprocal axes of the conventional cell.", "The remaining notes are on the crystal's structure and ground state.", "Few compounds of Pa have been made, so a missing competing phase is likelier than usual.", "A partly filled 5f shell has several states in r²SCAN, and a calculation can end in one that is up to 0.1 eV per atom above the lowest, with another gap and another ranking of the magnetic orders.", "The ground state's moments on protactinium and plutonium are the spins alone, without the orbital moments that spin–orbit coupling brings. The real moments on protactinium and plutonium, and their order, may be quite different, or they may vanish.", "r²SCAN puts the filled 5f levels of protactinium and plutonium too high and the empty ones too low, so the real gap may be much wider than r²SCAN's.", "r²SCAN+rVV10 can choose the wrong magnetic order, or give one to a crystal that really has none."], "caution": "Some of these results are doubtful; see the notes after them.", "structure": {"cell": {"a": 8.549, "c": 23.882}, "sites": [["Rb", "9d", 0.5, 0, 0.5], ["Pa", "3a", 0, 0, 0], ["Pu", "9e", 0.5, 0, 0], ["Se", "6c", 0, 0, 0.2675], ["Se", "18h", 0.1627, 0.8373, 0.0651]], "relaxed_in": "r²SCAN+rVV10", "starting_structure": "a calculated one from the Alexandria database"}, "values": {"electron_mass_mₑ": 44, "electron_masses_by_direction_mₑ": {"in the ab plane": 30, "along c": "over 50"}, "electron_density_of_states_mass_mₑ": 17, "effective_density_of_conduction_states_at_300_K_per_cm3": 1.8e+21, "conduction_bottom_at": "zone-boundary point k = (0.5, 0, 0.5)", "distance_to_the_next_conduction_band_of_its_spin_eV": 0.01, "distance_to_the_conduction_bottom_of_the_other_spin_eV": 0.97, "hole_mass_mₑ": "over 50", "hole_masses_by_direction_mₑ": {"in the ab plane": "over 50", "along c": "over 50"}, "hole_density_of_states_mass_mₑ": 8.0, "effective_density_of_valence_states_at_300_K_per_cm3": 5.7e+20, "valence_top_at": "Γ", "distance_to_the_next_valence_band_of_its_spin_eV": 0.6, "distance_to_the_valence_top_of_the_other_spin_eV": 1.88}, "ground_state": {"method": "r²SCAN+rVV10", "program": "dft", "energy_above_hull_meV_per_atom": 3, "magnetic_order": "ferromagnetic", "kind_of_order_is_decided_in_this_method": false}, "notes_on_the_results": {"notes": ["Electrons, whose edge lies at the zone-boundary point k = (0.5, 0, 0.5): 30.4 mₑ in the ab plane and 430 along c, with a harmonic mean of 44.1. Their density-of-states mass, that of one band with both spins which would hold as many carriers as all their valleys do, is 17.0 mₑ. At the edge's own wavevector, the next band of its spin lies 0.02 eV higher. Among the states within 0.1 eV of the edge, that vertical distance falls to about 0.01 eV. The other spin's edge lies about 0.97 eV higher.", "Holes, whose edge lies at Γ: 51 mₑ in the ab plane and 120 along c, with a harmonic mean of 63. Their density-of-states mass, that of one band with both spins which would hold as many carriers as all their valleys do, is 8.03 mₑ. At the edge's own wavevector, the next band of its spin lies 0.61 eV lower. Among the states within 0.1 eV of the edge, that vertical distance falls to about 0.60 eV. The other spin's edge lies about 1.88 eV lower.", "HSE06 puts the conduction bottom at Γ, so the electrons' masses may differ from these.", "The gap of these bands, 0.25 eV, is well under HSE06's, 1.90, so their edges may be other states than the real ones, or have other shapes.", "The remaining notes are on the crystal's structure and ground state.", "The magnetic order is undecided, since the lowest states are too close to rank with confidence."], "on_the_method": {"known_error": "We have no test on magnets or on bands as narrow as its electrons' and holes', whose masses depend strongly on the functional, and whose real carriers often hop as small polarons."}}, "run_times": {"this_property": ["r²SCAN+rVV10 single point with band energies, 6 runs (15 atoms, 98 k-points, spin-polarised): from 92 s (bands at 1 k-point) to 6.8 min (bands at 320 k-points) on 16 vCPUs (Intel Xeon), summing to 21 min.", "BoltzTraP2, band interpolation and Boltzmann transport (15 atoms, 8 bands, 196 irreducible k-points): 5 s on 4 vCPUs (AMD EPYC).", "Together these used 5.7 vCPU-hours."]}}